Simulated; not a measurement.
{"formula": "NiRhIrPd", "space_group": "P4mm", "property": "magnetic moments under pressure", "method": {"name": "r²SCAN, from cells of slightly less and more volume with the shape and atoms relaxed, at 0 K", "program": "dft", "known_error": "In our tests of r²SCAN on three strongly magnetic metals, the net moment's fall with pressure was within 12% of the measured one in two of them, but three times too small in YFe₂, and in 29 crystals whose d ln m/d ln V was 1 or more, another meta-GGA found no magnetic order in half, and typically differed by a factor of two in the rest."}, "notes": ["The values leave out spin–orbit coupling.", "The remaining notes are on the crystal's structure and ground state.", "r²SCAN can give a metal moments that are too large, or that the real one lacks, and can choose the wrong order."], "caution": "The crystal's structure or ground state is in some doubt; see the notes after the results.", "values": {"log_moment_slope_with_log_volume": 4.37, "hydrostatic_bulk_modulus_GPa": 241}, "structure": {"cell": {"a": 2.701, "c": 7.352}, "sites": [["Ni", "1a", 0, 0, 0], ["Rh", "1a", 0, 0, 0.4823], ["Ir", "1b", 0.5, 0.5, 0.2307], ["Pd", "1b", 0.5, 0.5, 0.7556]], "relaxed_in": "r²SCAN", "starting_structure": "a calculated one from the Alexandria database"}, "ground_state": {"method": "r²SCAN", "program": "dft", "energy_above_hull_meV_per_atom": 51, "magnetic_order": "antiferromagnetic", "kind_of_order_is_decided_in_this_method": false}, "notes_on_the_results": {"notes": ["With 2% less and more volume (steps of 0.02 in ln V), and the shape and atoms relaxed, in the same magnetic order, the pressure changes by +5.09 and −4.56 GPa, which is a bulk modulus of 241 GPa. Each 1% of volume changes a by 0.29% and c by 0.43%.", "The integral of the spin density's size, which is 0.37 μB per atom, changes by −9.10% when squeezed and by +8.37% when stretched, so d ln m/d ln V is 4.37.", "The remaining notes are on the crystal's structure and ground state.", "The magnetic order is undecided, since the lowest states are too close to rank with confidence."]}, "run_times": {"this_property": ["r²SCAN relaxation in a fixed cell, 5 runs (8 atoms, 800 k-points, spin-polarised): from 15 s (3 steps) to 46 s (4 steps) on 16 vCPUs, summing to 2.5 min."]}}